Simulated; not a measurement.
{"series": "dissociative adsorption, as the reaction changes (crystal: Si; face: (001)-2×1; cover of the other sites: none; a guest atom: with one C atom just under the site; at the two atoms of one dimer (bare Si and bare Si))", "what_changes": "the reaction", "about": "These values are gathered from the members' own records, and the series may have further members that aren't given here. A pair of members is compared in the methods that have both. The methods disagree on it if two put it in opposite orders, each by more than any stated margin, and it's otherwise too close to tell if one is within that margin. Signs are counted likewise. A percentage is null where the mean size is within the margin. Agreement between methods doesn't show that they're right.", "quantities": [{"quantity": "the barrier from the lowest earlier minimum on the surface to the saddle, in eV", "methods_and_checks": ["Plane-wave PAW DFT on slabs in the DFT code, with no zero-point terms. A learned potential proposed the structures, r²SCAN+rVV10 converged them, and any other method is a single point on those. This sort of step missed our check against measurements. Against 3 measured activation energies of hydrides' and HCl's sticking on Si(001) and Ge(001), with zero-point terms added and the lowest of our mechanisms for each, r²SCAN+rVV10 was off by 0.33 eV on average (98% of their mean size), and too low in each. On the same structures the error was 0.26 eV (77%) in HSE06-D3(BJ), 0.21 eV (62%) in rev-vdW-DF2, 0.19 eV (57%) in RPBE. An apparent activation energy of sticking is only a rough measure of the saddle's energy from the gas. RPBE has no dispersion term, so can put a state that dispersion binds, as it does a large adsorbed molecule, far too high. The methods' agreement is therefore also counted without it."], "members": [{"member": "AsH₃(g) → AsH₂* + H*", "r²SCAN+rVV10": 0.49, "HSE06-D3(BJ)": 0.52, "rev-vdW-DF2": 0.47, "RPBE": 0.44}, {"member": "BH₃(g) → BH₂* + H*", "note": "Its own record lists a doubt. In its lowest product a fragment is also bonded to a further atom of the surface, and other members may have missed such a form.", "r²SCAN+rVV10": 0.13, "HSE06-D3(BJ)": 0.18, "rev-vdW-DF2": 0.19, "RPBE": 0.14}, {"member": "GeH₄(g) → GeH₃* + H*", "r²SCAN+rVV10": 0.24, "HSE06-D3(BJ)": 0.24, "rev-vdW-DF2": 0.29, "RPBE": 0.18}, {"member": "PH₃(g) → PH₂* + H*", "note": "Its own record lists a doubt.", "r²SCAN+rVV10": 0.59, "HSE06-D3(BJ)": 0.63, "rev-vdW-DF2": 0.55, "RPBE": 0.56}, {"member": "SiH₂Cl₂(g) → SiHCl₂* + H*", "note": "Its value was withheld."}, {"member": "SiH₃CH₃(g) → SiH₂CH₃* + H*", "note": "Its own record lists a doubt. ", "r²SCAN+rVV10": 0.28, "HSE06-D3(BJ)": 0.33, "rev-vdW-DF2": 0.37, "RPBE": 0.32}, {"member": "SiH₄(g) → SiH₃* + H*", "note": "Its value was withheld."}, {"member": "Si₂H₆(g) → Si₂H₅* + H*", "note": "Its own record lists a doubt. ", "r²SCAN+rVV10": 0.18, "HSE06-D3(BJ)": 0.16, "rev-vdW-DF2": 0.25, "RPBE": 0.06}], "agreement": {"margin": 0.03, "all methods but RPBE": {"on_each_member's_sign": {"agree": 6, "disagree": 0}, "on_each_pair's_order": {"agree": 14, "disagree": 0, "too_close_to_tell": 1}}, "all methods": {"on_each_member's_sign": {"agree": 6, "disagree": 0}, "on_each_pair's_order": {"agree": 14, "disagree": 1}}, "HSE06-D3(BJ) against r²SCAN+rVV10": {"on_each_member's_sign": {"agree": 6, "disagree": 0}, "on_each_pair's_order": {"agree": 14, "disagree": 0, "too_close_to_tell": 1}, "mean_difference": 0.025, "mean_absolute_difference_as_percent_of_the_mean_size": 9.9, "mean_absolute_difference_in_changes_between_members_as_percent_of_their_mean_size": 15.6}, "rev-vdW-DF2 against r²SCAN+rVV10": {"on_each_member's_sign": {"agree": 6, "disagree": 0}, "on_each_pair's_order": {"agree": 15, "disagree": 0}, "mean_difference": 0.035, "mean_absolute_difference_as_percent_of_the_mean_size": 17.3, "mean_absolute_difference_in_changes_between_members_as_percent_of_their_mean_size": 28.4}, "RPBE against r²SCAN+rVV10": {"on_each_member's_sign": {"agree": 6, "disagree": 0}, "on_each_pair's_order": {"agree": 14, "disagree": 1}, "mean_difference": -0.035, "mean_absolute_difference_as_percent_of_the_mean_size": 16.2, "mean_absolute_difference_in_changes_between_members_as_percent_of_their_mean_size": 31.5}}}, {"quantity": "the largest rise on the whole way from the reactants to the products, any desorption included, in eV", "methods_and_checks": ["Plane-wave PAW DFT on slabs in the DFT code, with no zero-point terms. A learned potential proposed the structures, r²SCAN+rVV10 converged them, and any other method is a single point on those. This sort of step missed our check against measurements. Against 3 measured activation energies of hydrides' and HCl's sticking on Si(001) and Ge(001), with zero-point terms added and the lowest of our mechanisms for each, r²SCAN+rVV10 was off by 0.33 eV on average (98% of their mean size), and too low in each. On the same structures the error was 0.26 eV (77%) in HSE06-D3(BJ), 0.21 eV (62%) in rev-vdW-DF2, 0.19 eV (57%) in RPBE. An apparent activation energy of sticking is only a rough measure of the saddle's energy from the gas. RPBE has no dispersion term, so can put a state that dispersion binds, as it does a large adsorbed molecule, far too high. The methods' agreement is therefore also counted without it."], "members": [{"member": "AsH₃(g) → AsH₂* + H*", "r²SCAN+rVV10": 0.49, "HSE06-D3(BJ)": 0.52, "rev-vdW-DF2": 0.47, "RPBE": 0.44}, {"member": "BH₃(g) → BH₂* + H*", "note": "Its own record lists a doubt. In its lowest product a fragment is also bonded to a further atom of the surface, and other members may have missed such a form.", "r²SCAN+rVV10": 0.13, "HSE06-D3(BJ)": 0.18, "rev-vdW-DF2": 0.19, "RPBE": 0.14}, {"member": "GeH₄(g) → GeH₃* + H*", "r²SCAN+rVV10": 0.24, "HSE06-D3(BJ)": 0.24, "rev-vdW-DF2": 0.29, "RPBE": 0.29}, {"member": "PH₃(g) → PH₂* + H*", "note": "Its own record lists a doubt.", "r²SCAN+rVV10": 0.59, "HSE06-D3(BJ)": 0.63, "rev-vdW-DF2": 0.55, "RPBE": 0.56}, {"member": "SiH₂Cl₂(g) → SiHCl₂* + H*", "note": "Its value was withheld."}, {"member": "SiH₃CH₃(g) → SiH₂CH₃* + H*", "note": "Its own record lists a doubt. ", "r²SCAN+rVV10": 0.28, "HSE06-D3(BJ)": 0.33, "rev-vdW-DF2": 0.37, "RPBE": 0.32}, {"member": "SiH₄(g) → SiH₃* + H*", "note": "Its value was withheld."}, {"member": "Si₂H₆(g) → Si₂H₅* + H*", "note": "Its own record lists a doubt. ", "r²SCAN+rVV10": 0.18, "HSE06-D3(BJ)": 0.16, "rev-vdW-DF2": 0.25, "RPBE": 0.23}], "agreement": {"margin": 0.03, "all methods but RPBE": {"on_each_member's_sign": {"agree": 6, "disagree": 0}, "on_each_pair's_order": {"agree": 14, "disagree": 0, "too_close_to_tell": 1}}, "all methods": {"on_each_member's_sign": {"agree": 6, "disagree": 0}, "on_each_pair's_order": {"agree": 13, "disagree": 0, "too_close_to_tell": 2}}, "HSE06-D3(BJ) against r²SCAN+rVV10": {"on_each_member's_sign": {"agree": 6, "disagree": 0}, "on_each_pair's_order": {"agree": 14, "disagree": 0, "too_close_to_tell": 1}, "mean_difference": 0.025, "mean_absolute_difference_as_percent_of_the_mean_size": 9.9, "mean_absolute_difference_in_changes_between_members_as_percent_of_their_mean_size": 15.6}, "rev-vdW-DF2 against r²SCAN+rVV10": {"on_each_member's_sign": {"agree": 6, "disagree": 0}, "on_each_pair's_order": {"agree": 15, "disagree": 0}, "mean_difference": 0.035, "mean_absolute_difference_as_percent_of_the_mean_size": 17.3, "mean_absolute_difference_in_changes_between_members_as_percent_of_their_mean_size": 28.4}, "RPBE against r²SCAN+rVV10": {"on_each_member's_sign": {"agree": 6, "disagree": 0}, "on_each_pair's_order": {"agree": 14, "disagree": 0, "too_close_to_tell": 1}, "mean_difference": 0.0117, "mean_absolute_difference_as_percent_of_the_mean_size": 12.0, "mean_absolute_difference_in_changes_between_members_as_percent_of_their_mean_size": 23.5}}}, {"quantity": "the saddle's energy from the gas, in eV", "methods_and_checks": ["Plane-wave PAW DFT on slabs in the DFT code, with no zero-point terms. A learned potential proposed the structures, r²SCAN+rVV10 converged them, and any other method is a single point on those. This sort of step missed our check against measurements. Against 3 measured activation energies of hydrides' and HCl's sticking on Si(001) and Ge(001), with zero-point terms added and the lowest of our mechanisms for each, r²SCAN+rVV10 was off by 0.33 eV on average (98% of their mean size), and too low in each. On the same structures the error was 0.26 eV (77%) in HSE06-D3(BJ), 0.21 eV (62%) in rev-vdW-DF2, 0.19 eV (57%) in RPBE. An apparent activation energy of sticking is only a rough measure of the saddle's energy from the gas. RPBE has no dispersion term, so can put a state that dispersion binds, as it does a large adsorbed molecule, far too high. The methods' agreement is therefore also counted without it."], "members": [{"member": "AsH₃(g) → AsH₂* + H*", "r²SCAN+rVV10": -0.33, "HSE06-D3(BJ)": -0.52, "rev-vdW-DF2": -0.23, "RPBE": 0.19}, {"member": "BH₃(g) → BH₂* + H*", "note": "Its own record lists a doubt. In its lowest product a fragment is also bonded to a further atom of the surface, and other members may have missed such a form.", "r²SCAN+rVV10": -2.19, "HSE06-D3(BJ)": -2.23, "rev-vdW-DF2": -1.98, "RPBE": -1.66}, {"member": "GeH₄(g) → GeH₃* + H*", "r²SCAN+rVV10": -0.17, "HSE06-D3(BJ)": -0.3, "rev-vdW-DF2": -0.11, "RPBE": 0.29}, {"member": "PH₃(g) → PH₂* + H*", "note": "Its own record lists a doubt.", "r²SCAN+rVV10": -0.65, "HSE06-D3(BJ)": -0.72, "rev-vdW-DF2": -0.53, "RPBE": -0.12}, {"member": "SiH₂Cl₂(g) → SiHCl₂* + H*", "note": "Its value was withheld."}, {"member": "SiH₃CH₃(g) → SiH₂CH₃* + H*", "note": "Its own record lists a doubt. ", "r²SCAN+rVV10": -0.29, "HSE06-D3(BJ)": -0.44, "rev-vdW-DF2": -0.19, "RPBE": 0.27}, {"member": "SiH₄(g) → SiH₃* + H*", "note": "Its value was withheld."}, {"member": "Si₂H₆(g) → Si₂H₅* + H*", "note": "Its own record lists a doubt. ", "r²SCAN+rVV10": -0.41, "HSE06-D3(BJ)": -0.63, "rev-vdW-DF2": -0.33, "RPBE": 0.23}], "agreement": {"margin": 0.03, "all methods but RPBE": {"on_each_member's_sign": {"agree": 6, "disagree": 0}, "on_each_pair's_order": {"agree": 15, "disagree": 0}}, "all methods": {"on_each_member's_sign": {"agree": 2, "disagree": 4}, "on_each_pair's_order": {"agree": 13, "disagree": 1, "too_close_to_tell": 1}}, "HSE06-D3(BJ) against r²SCAN+rVV10": {"on_each_member's_sign": {"agree": 6, "disagree": 0}, "on_each_pair's_order": {"agree": 15, "disagree": 0}, "mean_difference": -0.133, "mean_absolute_difference_as_percent_of_the_mean_size": 19.8, "mean_absolute_difference_in_changes_between_members_as_percent_of_their_mean_size": 11.4}, "rev-vdW-DF2 against r²SCAN+rVV10": {"on_each_member's_sign": {"agree": 6, "disagree": 0}, "on_each_pair's_order": {"agree": 15, "disagree": 0}, "mean_difference": 0.112, "mean_absolute_difference_as_percent_of_the_mean_size": 16.6, "mean_absolute_difference_in_changes_between_members_as_percent_of_their_mean_size": 7.7}, "RPBE against r²SCAN+rVV10": {"on_each_member's_sign": {"agree": 2, "disagree": 4}, "on_each_pair's_order": {"agree": 13, "disagree": 1, "too_close_to_tell": 1}, "mean_difference": 0.54, "mean_absolute_difference_as_percent_of_the_mean_size": 80.2, "mean_absolute_difference_in_changes_between_members_as_percent_of_their_mean_size": 9.1}}}, {"quantity": "the adsorption energy, in eV", "methods_and_checks": ["Plane-wave PAW DFT on slabs in the DFT code, with no zero-point terms. A learned potential proposed the structures, r²SCAN+rVV10 converged them, and any other method is a single point on those. This sort of step missed our check against measurements. Against 3 measured activation energies of hydrides' and HCl's sticking on Si(001) and Ge(001), with zero-point terms added and the lowest of our mechanisms for each, r²SCAN+rVV10 was off by 0.33 eV on average (98% of their mean size), and too low in each. On the same structures the error was 0.26 eV (77%) in HSE06-D3(BJ), 0.21 eV (62%) in rev-vdW-DF2, 0.19 eV (57%) in RPBE. An apparent activation energy of sticking is only a rough measure of the saddle's energy from the gas. RPBE has no dispersion term, so can put a state that dispersion binds, as it does a large adsorbed molecule, far too high. The methods' agreement is therefore also counted without it."], "members": [{"member": "AsH₃(g) → AsH₂* + H*", "r²SCAN+rVV10": -0.83, "HSE06-D3(BJ)": -1.05, "rev-vdW-DF2": -0.7, "RPBE": -0.25}, {"member": "BH₃(g) → BH₂* + H*", "note": "Its own record lists a doubt. In its lowest product a fragment is also bonded to a further atom of the surface, and other members may have missed such a form.", "r²SCAN+rVV10": -2.33, "HSE06-D3(BJ)": -2.41, "rev-vdW-DF2": -2.17, "RPBE": -1.8}, {"member": "GeH₄(g) → GeH₃* + H*", "r²SCAN+rVV10": -0.4, "HSE06-D3(BJ)": -0.55, "rev-vdW-DF2": -0.39, "RPBE": 0.11}, {"member": "PH₃(g) → PH₂* + H*", "note": "Its own record lists a doubt.", "r²SCAN+rVV10": -1.24, "HSE06-D3(BJ)": -1.35, "rev-vdW-DF2": -1.08, "RPBE": -0.69}, {"member": "SiH₂Cl₂(g) → SiHCl₂* + H*", "note": "Its own record lists a doubt.", "r²SCAN+rVV10": -0.49, "HSE06-D3(BJ)": -0.7, "rev-vdW-DF2": -0.5, "RPBE": 0.22}, {"member": "SiH₃CH₃(g) → SiH₂CH₃* + H*", "note": "Its own record lists a doubt.", "r²SCAN+rVV10": -0.57, "HSE06-D3(BJ)": -0.76, "rev-vdW-DF2": -0.56, "RPBE": -0.05}, {"member": "SiH₄(g) → SiH₃* + H*", "r²SCAN+rVV10": -0.39, "HSE06-D3(BJ)": -0.49, "rev-vdW-DF2": -0.36, "RPBE": 0.11}, {"member": "Si₂H₆(g) → Si₂H₅* + H*", "note": "Its own record lists a doubt.", "r²SCAN+rVV10": -0.59, "HSE06-D3(BJ)": -0.79, "rev-vdW-DF2": -0.58, "RPBE": 0.17}], "agreement": {"margin": 0.03, "all methods but RPBE": {"on_each_member's_sign": {"agree": 8, "disagree": 0}, "on_each_pair's_order": {"agree": 26, "disagree": 0, "too_close_to_tell": 2}}, "all methods": {"on_each_member's_sign": {"agree": 4, "disagree": 4}, "on_each_pair's_order": {"agree": 22, "disagree": 4, "too_close_to_tell": 2}}, "HSE06-D3(BJ) against r²SCAN+rVV10": {"on_each_member's_sign": {"agree": 8, "disagree": 0}, "on_each_pair's_order": {"agree": 26, "disagree": 0, "too_close_to_tell": 2}, "mean_difference": -0.158, "mean_absolute_difference_as_percent_of_the_mean_size": 18.4, "mean_absolute_difference_in_changes_between_members_as_percent_of_their_mean_size": 9.8}, "rev-vdW-DF2 against r²SCAN+rVV10": {"on_each_member's_sign": {"agree": 8, "disagree": 0}, "on_each_pair's_order": {"agree": 26, "disagree": 0, "too_close_to_tell": 2}, "mean_difference": 0.0625, "mean_absolute_difference_as_percent_of_the_mean_size": 7.6, "mean_absolute_difference_in_changes_between_members_as_percent_of_their_mean_size": 12.3}, "RPBE against r²SCAN+rVV10": {"on_each_member's_sign": {"agree": 4, "disagree": 4}, "on_each_pair's_order": {"agree": 22, "disagree": 4, "too_close_to_tell": 2}, "mean_difference": 0.583, "mean_absolute_difference_as_percent_of_the_mean_size": 68.1, "mean_absolute_difference_in_changes_between_members_as_percent_of_their_mean_size": 16.0}}}, {"quantity": "the reaction energy, in eV", "methods_and_checks": ["Plane-wave PAW DFT on slabs in the DFT code, with no zero-point terms. A learned potential proposed the structures, r²SCAN+rVV10 converged them, and any other method is a single point on those. This sort of step missed our check against measurements. Against 3 measured activation energies of hydrides' and HCl's sticking on Si(001) and Ge(001), with zero-point terms added and the lowest of our mechanisms for each, r²SCAN+rVV10 was off by 0.33 eV on average (98% of their mean size), and too low in each. On the same structures the error was 0.26 eV (77%) in HSE06-D3(BJ), 0.21 eV (62%) in rev-vdW-DF2, 0.19 eV (57%) in RPBE. An apparent activation energy of sticking is only a rough measure of the saddle's energy from the gas. RPBE has no dispersion term, so can put a state that dispersion binds, as it does a large adsorbed molecule, far too high. The methods' agreement is therefore also counted without it."], "members": [{"member": "AsH₃(g) → AsH₂* + H*", "r²SCAN+rVV10": -2.67, "HSE06-D3(BJ)": -2.82, "rev-vdW-DF2": -2.45, "RPBE": -2.0}, {"member": "BH₃(g) → BH₂* + H*", "note": "Its own record lists a doubt. In its lowest product a fragment is also bonded to a further atom of the surface, and other members may have missed such a form.", "r²SCAN+rVV10": -2.54, "HSE06-D3(BJ)": -2.49, "rev-vdW-DF2": -2.31, "RPBE": -1.91}, {"member": "GeH₄(g) → GeH₃* + H*", "r²SCAN+rVV10": -2.55, "HSE06-D3(BJ)": -2.69, "rev-vdW-DF2": -2.33, "RPBE": -1.96}, {"member": "PH₃(g) → PH₂* + H*", "note": "Its own record lists a doubt.", "r²SCAN+rVV10": -2.53, "HSE06-D3(BJ)": -2.64, "rev-vdW-DF2": -2.31, "RPBE": -1.94}, {"member": "SiH₂Cl₂(g) → SiHCl₂* + H*", "note": "Its own record lists a doubt. In RPBE another of its products lies lower.", "r²SCAN+rVV10": -2.74, "HSE06-D3(BJ)": -3.0, "rev-vdW-DF2": -2.55, "RPBE": -1.69}, {"member": "SiH₃CH₃(g) → SiH₂CH₃* + H*", "note": "Its own record lists a doubt.", "r²SCAN+rVV10": -2.45, "HSE06-D3(BJ)": -2.61, "rev-vdW-DF2": -2.24, "RPBE": -1.81}, {"member": "SiH₄(g) → SiH₃* + H*", "r²SCAN+rVV10": -2.42, "HSE06-D3(BJ)": -2.56, "rev-vdW-DF2": -2.2, "RPBE": -1.86}, {"member": "Si₂H₆(g) → Si₂H₅* + H*", "note": "Its own record lists a doubt.", "r²SCAN+rVV10": -2.78, "HSE06-D3(BJ)": -3.06, "rev-vdW-DF2": -2.56, "RPBE": -1.82}], "agreement": {"margin": 0.03, "all methods but RPBE": {"on_each_member's_sign": {"agree": 8, "disagree": 0}, "on_each_pair's_order": {"agree": 20, "disagree": 2, "too_close_to_tell": 6}}, "all methods": {"on_each_member's_sign": {"agree": 8, "disagree": 0}, "on_each_pair's_order": {"agree": 8, "disagree": 14, "too_close_to_tell": 6}}, "HSE06-D3(BJ) against r²SCAN+rVV10": {"on_each_member's_sign": {"agree": 8, "disagree": 0}, "on_each_pair's_order": {"agree": 21, "disagree": 2, "too_close_to_tell": 5}, "mean_difference": -0.149, "mean_absolute_difference_as_percent_of_the_mean_size": 6.2, "mean_absolute_difference_in_changes_between_members_as_percent_of_their_mean_size": 71.1}, "rev-vdW-DF2 against r²SCAN+rVV10": {"on_each_member's_sign": {"agree": 8, "disagree": 0}, "on_each_pair's_order": {"agree": 23, "disagree": 0, "too_close_to_tell": 5}, "mean_difference": 0.216, "mean_absolute_difference_as_percent_of_the_mean_size": 8.4, "mean_absolute_difference_in_changes_between_members_as_percent_of_their_mean_size": 7.5}, "RPBE against r²SCAN+rVV10": {"on_each_member's_sign": {"agree": 8, "disagree": 0}, "on_each_pair's_order": {"agree": 12, "disagree": 11, "too_close_to_tell": 5}, "mean_difference": 0.711, "mean_absolute_difference_as_percent_of_the_mean_size": 27.5, "mean_absolute_difference_in_changes_between_members_as_percent_of_their_mean_size": 125.7}}}]}